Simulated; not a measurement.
{"formula": "Cs2PbSnI6", "space_group": "P4/mmm", "property": "orbital make-up of the electronic states", "method": {"name": "r²SCAN+rVV10, with Löwdin's projections of the states", "program": "our DFT code", "known_error": "In our tests on 61 crystals, our DFT code and VASP agreed within 0.05 eV on a centre and 1 point on a share nine times in ten, but another choice of orbitals often changes a share by 10 to 60% of itself, and typically moves a centre by 0.1 eV, or by 0.3 for an early metal's d and 0.7 for a metal's p."}, "notes": ["Our DFT code projects the states on free atoms' orbitals, made orthogonal by Löwdin's method, and our own script averages over energy, so counts and shares are approximate.", "A shell's centre is the mean energy of the middle 80% of its filled states, over all its element's atoms, and its marks are the means around their 10% and 90% points. Its count includes its share of the bonds, so a formally empty shell has one too.", "Energies are from the valence-band top, and states are counted down to −17 eV. A shell may have gaps between its marks, so its centre is a mean and needn't be a level. Weight in a distant band can pull a mark far out, and the centre too.", "The shares of the highest filled and the lowest empty state are means over any states that are degenerate with them. Those within 0.3 eV can differ, since a flatter band nearby can outweigh that state.", "The rest of the states lies in shells that aren't named, such as most elements' outer s, or in no orbital, as between the atoms. Most metals' empty p shells aren't projected on, so their neighbours' counts and shares take in part of that weight.", "The empty d shell of Cs isn't projected on, so the other atoms' shares take in part of that weight.", "These states are calculated without spin–orbit coupling, which would split Cs 5p, I 5p, Pb 6p and Sn 5p, and could mix or swap the make-up of the band edges.", "The remaining notes are on the crystal's structure and ground state.", "The ground state's two gaps alone don't show whether spin–orbit coupling has inverted the bands.", "Without spin–orbit coupling, the gap in r²SCAN+rVV10 of a compound of Pb, Bi or Po can be far wider than the real one, as it is in PbTe and Bi₂Te₃.", "With spin–orbit coupling a gap in r²SCAN+rVV10 is usually too narrow, unless the bands are inverted, so it needn't be nearer the real one than the gap without."], "caution": "Some of these results are doubtful; see the notes after them.", "structure": {"cell": {"a": 6.217, "c": 12.422}, "sites": [["Cs", "2g", 0, 0, 0.2522], ["Pb", "1c", 0.5, 0.5, 0], ["Sn", "1d", 0.5, 0.5, 0.5], ["I", "2e", 0, 0.5, 0.5], ["I", "2f", 0, 0.5, 0], ["I", "2h", 0.5, 0.5, 0.2529]], "relaxed_in": "r²SCAN+rVV10", "starting_structure": "a calculated one from the Alexandria database"}, "values": {"filled_shells": {"Cs 5p": {"electrons_per_atom": 6.0, "centre_eV": -9.28, "lower_mark_eV": -9.3, "upper_mark_eV": -9.2}, "Pb 6s": {"electrons_per_atom": 1.9, "centre_eV": -8.17, "lower_mark_eV": -11.1, "upper_mark_eV": -2.3}, "Pb 6p": {"electrons_per_atom": 1.7, "centre_eV": null, "lower_mark_eV": null, "upper_mark_eV": -2.4}, "Sn 5s": {"electrons_per_atom": 1.9, "centre_eV": -6.39, "lower_mark_eV": -9.8, "upper_mark_eV": -1.3}, "Sn 5p": {"electrons_per_atom": 1.8, "centre_eV": null, "lower_mark_eV": null, "upper_mark_eV": -2.2}, "I 5p": {"electrons_per_atom": 5.4, "centre_eV": -2.77, "lower_mark_eV": -4.4, "upper_mark_eV": -1.9}}, "shares_within_0.3_eV_of_the_valence_band_top_percent": {"I 5p": 51, "Sn 5s": 26, "Sn 5p": 12, "Pb 6s": 4, "Pb 6p": 3, "the rest": 4}, "shares_within_0.3_eV_of_the_conduction_band_bottom_percent": {"Sn 5p": 56, "Pb 6p": 24, "I 5p": 6, "the rest": 14}, "shares_of_the_highest_filled_state_percent": {"I 5p": 63, "Sn 5s": 31, "Pb 6s": 5, "the rest": 1}, "shares_of_the_lowest_empty_state_percent": {"Sn 5p": 62, "Pb 6p": 22, "I 5p": 1, "the rest": 15}}, "ground_state": {"method": "r²SCAN+rVV10", "program": "our DFT code", "energy_above_hull_meV_per_atom": 46, "magnetic_order": "none"}, "notes_on_the_results": {"notes": ["Part of Pb 6p lies far down, among the s bands, which pull its lower mark down to −13.1 eV, and can pull its centre too, which comes out at −5.16 eV, so neither is given as a value.", "Part of Sn 5p lies far down, among the s bands, which pull its lower mark down to −13.1 eV, and can pull its centre too, which comes out at −5.03 eV, so neither is given as a value.", "The highest energy at which Cs 5p holds most of the states is −9.24 eV, with no empty range between that and the next filled states.", "At the valence-band top the band is so light that few k-points lie near it, so the shares within 0.3 eV of it may be off by 10 points."]}, "run_times": {"this_property": ["Our DFT code, r²SCAN+rVV10 single point with density of states (10 atoms, 75 k-points, 405-point k-mesh for the density of states): 27 s on 16 vCPUs (Intel Xeon)."]}}